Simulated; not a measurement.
{"formula": "Ta2Ir2AlSb", "space_group": "I-42d", "property": "orbital make-up of the electronic states", "method": {"name": "r²SCAN, with Löwdin's projections of the states", "program": "our DFT code", "known_error": "In our tests on 61 crystals, our DFT code and VASP agreed within 0.05 eV on a centre and 1 point on a share nine times in ten, but another choice of orbitals often changes a share by 10 to 60% of itself, and typically moves a centre by 0.1 eV, or by 0.3 for an early metal's d and 0.7 for a metal's p."}, "notes": ["Our DFT code projects the states on free atoms' orbitals, made orthogonal by Löwdin's method, and our own script averages over energy, so counts and shares are approximate.", "A shell's centre is the mean energy of the middle 80% of its filled states, over all its element's atoms, and its marks are the means around their 10% and 90% points. Its count includes its share of the bonds, so a formally empty shell has one too.", "Energies are from the valence-band top, and states are counted down to −12 eV, or −17 for Ta 5d, Al 3p, Sb 5s and Sb 5p. A shell may have gaps between its marks, so its centre is a mean and needn't be a level. Weight in a distant band can pull a mark far out, and the centre too.", "The shares of the highest filled and the lowest empty state are means over any states that are degenerate with them. Those within 0.3 eV can differ, since a flatter band nearby can outweigh that state.", "The rest of the states lies in shells that aren't named, such as most elements' outer s, or in no orbital, as between the atoms. Most metals' empty p shells aren't projected on, so their neighbours' counts and shares take in part of that weight.", "These states are calculated without spin–orbit coupling, which would split Ir 5d, Sb 5p and Ta 5d.", "The remaining notes are on the crystal's structure and ground state.", "In an intermetallic compound, boride, carbide or silicide of a transition metal, the gap in r²SCAN can be too wide as well as too narrow."], "values": {"filled_shells": {"Ta 5d": {"electrons_per_atom": 3.9, "centre_eV": -2.37, "lower_mark_eV": -5.4, "upper_mark_eV": -0.4}, "Ir 5d": {"electrons_per_atom": 8.0, "centre_eV": -3.34, "lower_mark_eV": -5.1, "upper_mark_eV": -1.7}, "Al 3p": {"electrons_per_atom": 2.4, "centre_eV": -2.51, "lower_mark_eV": -5.6, "upper_mark_eV": -0.3}, "Sb 5s": {"electrons_per_atom": 1.5, "centre_eV": -10.43, "lower_mark_eV": -11.3, "upper_mark_eV": -4.5}, "Sb 5p": {"electrons_per_atom": 3.5, "centre_eV": -4.03, "lower_mark_eV": -6.4, "upper_mark_eV": -0.8}}, "shares_within_0.3_eV_of_the_valence_band_top_percent": {"Ta 5d": 43, "Al 3p": 23, "Ir 5d": 20, "Sb 5p": 5, "the rest": 8}, "shares_within_0.3_eV_of_the_conduction_band_bottom_percent": {"Ta 5d": 90, "Ir 5d": 2, "Sb 5p": 2, "Al 3p": 1, "the rest": 4}, "shares_of_the_highest_filled_state_percent": {"Al 3p": 49, "Ir 5d": 18, "Ta 5d": 14, "Sb 5p": 12, "the rest": 7}, "shares_of_the_lowest_empty_state_percent": {"Ta 5d": 96, "the rest": 3}}, "structure": {"cell": {"a": 6.105, "c": 12.215}, "sites": [["Ta", "8c", 0, 0, 0.245], ["Ir", "8d", 0.2427, 0.25, 0.125], ["Al", "4a", 0, 0, 0], ["Sb", "4b", 0, 0, 0.5]], "relaxed_in": "r²SCAN", "starting_structure": "a calculated one from the Open Quantum Materials Database"}, "ground_state": {"method": "r²SCAN", "program": "our DFT code", "energy_above_hull_meV_per_atom": 0, "magnetic_order": "none"}, "run_times": {"this_property": ["Our DFT code, r²SCAN single point with density of states (12 atoms, 6×6×6 k-mesh, 10×10×10 k-mesh for the density of states): 32 s on 16 vCPUs (AMD EPYC)."]}}